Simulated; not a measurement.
{"formula": "PaPuSe4", "space_group": "P4/mmm", "property": "electric field gradients and quadrupole couplings", "method": {"name": "r²SCAN+rVV10", "program": "dft", "known_error": "In our tests on 74 crystals, none a known magnet or with a U, 83 quadrupole couplings lay typically 10% from the measured ones, but small ones can be far off, and in four salts with nearly degenerate d orbitals Fe's Mössbauer splittings were mostly 1.6 to 3 times too large."}, "notes": ["The gradients are for atoms at rest. Vzz is the tensor's principal value of largest size.", "Spin–orbit coupling is left out, which can move the gradients at and beside Pa and Pu. In our tests it moved some heavy elements' by next to nothing, and Bi's in Bi₂Se₃ by over half.", "The remaining notes are on the crystal's structure and ground state.", "Few compounds of Pa have been made, so a missing competing phase is likelier than usual.", "A partly filled 5f shell has several states in r²SCAN, and a calculation can end in one that is up to 0.1 eV per atom above the lowest, with another gap and another ranking of the magnetic orders.", "r²SCAN puts the filled 5f levels of protactinium and plutonium too high and the empty ones too low, which can close a gap, and then makes its magnetic order unreliable.", "r²SCAN+rVV10 can give a metal moments that are too large, or that the real one lacks, and can choose the wrong order."], "caution": "Some of these results are doubtful; see the notes after them.", "values": {"sites": {"Pa": {"Vzz_1e21_V_per_m2": null}, "Pu": {"Vzz_1e21_V_per_m2": null}, "Se": {"Vzz_1e21_V_per_m2": -4.39, "asymmetry": 0.71, "Vzz_axis": "at right angles to c"}}}, "structure": {"cell": {"a": 4.803, "c": 6.836}, "sites": [["Pa", "1a", 0, 0, 0], ["Pu", "1d", 0.5, 0.5, 0.5], ["Se", "4i", 0, 0.5, 0.2418]], "relaxed_in": "r²SCAN+rVV10", "starting_structure": "a calculated one from the Alexandria database"}, "ground_state": {"method": "r²SCAN+rVV10", "program": "dft", "energy_above_hull_meV_per_atom": 14, "magnetic_order": "ferromagnetic"}, "notes_on_the_results": {"notes": ["In 10²¹ V/m², Vzz comes out as +2.51 (asymmetry 0.15) at Pa and +7.48 (asymmetry 0.92) at Pu. That isn't given as a value, since the f shell may be partly filled, and this calculation can't be relied on for which of its orbitals are filled.", "By Löwdin's projections, Se's p orbital along the axis of Vzz holds 1.51 electrons, and the two across it 1.45 each on average. These counts move charge from anions to cations, so they compare only between sites with like neighbours, and to about 0.03 electron. In our tests an imbalance of under 0.2 electron followed the gradient poorly.", "The gradients are those of the magnetic state, whose order, uneven filling of the orbitals or slight distortion can give a site a gradient or an asymmetry that the structure's symmetry forbids. Where it makes a site's atoms differ, the largest is given. Vzz runs from −4.39 to −4.20 at Se.", "Where the asymmetry is near 1, Vzz's sign and axis say little.", "The remaining notes are on the crystal's structure and ground state.", "The ground state's moments on plutonium are the spins alone, without the orbital moments that spin–orbit coupling brings. The real moments on plutonium, and their order, may be quite different, or they may vanish.", "A distortion to a lower symmetry strains the crystal by up to 0.4%, which is averaged out in the structure that is given.", "Spin–orbit coupling takes the ground state's density of states at the Fermi level from 0.11 to 0.36 per eV per atom."]}, "run_times": {"this_property": ["r²SCAN+rVV10 single point with electric field gradients, 2 runs (6 atoms, spin-polarised): 2.3 min (1,210 k-points) and 3.2 min (2,520 k-points) on 16 vCPUs (Intel Xeon).", "r²SCAN+rVV10 single point (6 atoms, 560 k-points, spin-polarised): 59 s on 16 vCPUs (Intel Xeon).", "Together these used 1.7 vCPU-hours."]}}